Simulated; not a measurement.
{"formula": "ScNbSi2", "space_group": "P2/c", "property": "electric field gradients and quadrupole couplings", "method": {"name": "r²SCAN", "program": "dft", "known_error": "In our tests on 74 crystals, 83 quadrupole couplings of various elements lay typically 10% from the measured ones, and within 25% four times in five, though small ones can be far off."}, "notes": ["The gradients are for atoms at rest. Vzz is the tensor's principal value of largest size. A coupling is the size of eQVzz/h, for the isotope's tabulated quadrupole moment Q (Stone, IAEA, INDC(NDS)-0833, 2021). A site's number counts its element's sites in the structure's order."], "caution": "Some of these results are doubtful; see the notes after them.", "structure": {"cell": {"a": 5.193, "b": 5.201, "c": 10.028, "beta": 105.22}, "sites": [["Sc", "4g", 0.1995, 0.1252, 0.146], ["Nb", "4g", 0.3003, 0.3709, 0.8583], ["Si", "4g", 0.1679, 0.3757, 0.583], ["Si", "4g", 0.3365, 0.1312, 0.4241]], "relaxed_in": "r²SCAN", "starting_structure": "a calculated one from the Alexandria database"}, "values": {"sites": {"Sc": {"Vzz_1e21_V_per_m2": 1.17, "asymmetry": 0.62, "isotope": "45Sc", "quadrupole_coupling_size_MHz": 6.21, "highest_NQR_line_MHz": 1.28}, "Nb": {"Vzz_1e21_V_per_m2": -2.23, "asymmetry": 0.31, "Vzz_axis": "towards a neighbouring Si", "isotope": "93Nb", "quadrupole_coupling_size_MHz": 17.2, "highest_NQR_line_MHz": 2.85}, "Si1": {"Vzz_1e21_V_per_m2": -1.61, "asymmetry": 0.53}, "Si2": {"Vzz_1e21_V_per_m2": -1.32, "asymmetry": 0.49}}}, "ground_state": {"method": "r²SCAN", "program": "dft", "energy_above_hull_meV_per_atom": 68, "magnetic_order": "none"}, "notes_on_the_results": {"notes": ["By Löwdin's projections, Nb's d orbitals hold 4.51 electrons, and dxy + dx²−y² − (dxz + dyz)/2 − dz² is −0.05, with z along the axis of Vzz. These counts move charge from anions to cations, so they compare only between sites with like neighbours, and to about 0.03 electron. A positive imbalance makes Vzz more positive, but uneven p orbitals, which aren't counted, often outweigh it.", "At Sc, Si1 and Si2, a coarser mesh of k-points may change the gradient by up to a quarter, or by 0.04 × 10²¹ V/m² where it is small."]}, "run_times": {"this_property": ["r²SCAN single point with electric field gradients, 2 runs (16 atoms): 16 s (360 k-points) and 20 s (720 k-points) on 16 vCPUs (AMD EPYC).", "r²SCAN single point (16 atoms, 360 k-points): 18 s on 16 vCPUs (AMD EPYC).", "Together these used 14 vCPU-minutes."]}}